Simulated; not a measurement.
{"formula": "Y2CoAl8", "space_group": "P4/mmm", "property": "orbital make-up of the electronic states", "method": {"name": "r²SCAN, with Löwdin's projections of the states", "program": "our DFT code", "known_error": "In our tests on 61 crystals, our DFT code and VASP agreed within 0.05 eV on a centre and 1 point on a share nine times in ten, but another choice of orbitals often changes a share by 10 to 60% of itself, and typically moves a centre by 0.1 eV, or by 0.3 for an early metal's d and 0.7 for a metal's p."}, "notes": ["Our DFT code projects the states on free atoms' orbitals, made orthogonal by Löwdin's method, and our own script averages over energy, so counts and shares are approximate.", "A shell's centre is the mean energy of the middle 80% of its filled states, over all its element's atoms, and its marks are the means around their 10% and 90% points. Its count includes its share of the bonds, so a formally empty shell has one too.", "Energies are from the Fermi level, and states are counted down to −12 eV, or −17 for Y 4d and Al 3p. A shell may have gaps between its marks, so its centre is a mean and needn't be a level. Weight in a distant band can pull a mark far out, and the centre too.", "Densities of states are of both spins, and are converged to about 5%, except beside narrow peaks and in dips. Those at the Fermi level are averaged over about 0.1 eV, so beside a steep edge they take in its tail.", "The rest of the states lies in shells that aren't named, such as most elements' outer s, or in no orbital, as between the atoms. Most metals' empty p shells aren't projected on, so their neighbours' counts and shares take in part of that weight.", "The d shell of Y is wide enough to take in part of the neighbours' states, so its weight in the filled states and at the Fermi level can be too high.", "The remaining notes are on the crystal's structure and ground state.", "r²SCAN puts the magnetic metals Cr, Fe and Co too low in energy beside many of their compounds, so one that has been made can seem unstable, most of all where that element is among its competing phases."], "values": {"filled_shells": {"Y 4d": {"electrons_per_atom": 2.7, "centre_eV": -2.55, "lower_mark_eV": -5.8, "upper_mark_eV": -0.6}, "Co 3d": {"electrons_per_atom": 8.1, "centre_eV": -1.9, "lower_mark_eV": -3.3, "upper_mark_eV": -0.9}, "Al 3p": {"electrons_per_atom": 2.1, "centre_eV": -3.33, "lower_mark_eV": -7.2, "upper_mark_eV": -1.0}}, "states_at_the_fermi_level_per_eV_per_atom": 0.29, "mean_states_per_eV_per_atom_in_ranges_from_the_fermi_level": {"−1.5 to 0 eV": 0.46, "−0.3 to 0 eV": 0.28, "0 to 0.3 eV": 0.32, "0 to 1.5 eV": 0.37}, "shares_at_the_fermi_level_percent": {"Al 3p": 47, "Y 4d": 27, "Co 3d": 17, "the rest": 10}, "states_at_the_fermi_level_per_eV_per_atom_of_its_element": {"Y 4d": 0.42, "Co 3d": 0.52, "Al 3p": 0.19}}, "structure": {"cell": {"a": 4.201, "c": 11.095}, "sites": [["Y", "2g", 0, 0, 0.3066], ["Co", "1a", 0, 0, 0], ["Al", "2e", 0, 0.5, 0.5], ["Al", "2h", 0.5, 0.5, 0.3051], ["Al", "4i", 0, 0.5, 0.1155]], "relaxed_in": "r²SCAN", "starting_structure": "a calculated one from the Alexandria database"}, "ground_state": {"method": "r²SCAN", "program": "our DFT code", "energy_above_hull_meV_per_atom": 19, "magnetic_order": "none"}, "notes_on_the_results": {"notes": ["Within 1.5 eV of the Fermi level the density of states, per eV and atom and averaged over about 0.1 eV, is highest (0.85) at the lower end of that range. Within 1.5 eV of the Fermi level it is lowest (0.27) at −0.30 eV."]}, "run_times": {"this_property": ["Our DFT code, r²SCAN single point with density of states (11 atoms, 324 k-points, 1,536-point k-mesh for the density of states): 19 s on 16 vCPUs (AMD EPYC)."]}}